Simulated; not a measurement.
{"formula": "BaAgCuF6", "space_group": "C2", "property": "Bader charges", "method": {"name": "r²SCAN+U (U = 3 eV on Cu), with Bader's analysis of the density", "program": "our DFT code", "known_error": "In our tests on over 100 crystals, our DFT code's and VASP's mean charges of an element differed by 0.01 e in the median, and by about 0.3 e at most, in perchlorates, where our DFT code's match a calculation with all the electrons."}, "notes": ["Sites are numbered by element in the order of the structure's list, and are given only where an element's atoms differ by 0.05 e or more.", "A Bader charge is not an oxidation state: in a salt it's usually smaller, and in an alloy it also counts how the atoms share the space.", "Our own script averages the atoms' charges, and gives any maximum of the density on a bond between two like atoms of a non-metal or metalloid to those atoms.", "The remaining notes are on the crystal's structure and ground state.", "r²SCAN+U can choose the wrong magnetic order, or give one to a crystal that really has none.", "Where Cu is beyond divalent, the gap and the moments can be false: r²SCAN with a U gave both to LaCuO₃, whose films are paramagnetic metals (Wang et al., arXiv:2504.07369, 2025).", "With a U, an order of the d orbitals can distort a crystal far more than it really does."], "caution": "The crystal's structure or ground state is in some doubt; see the notes after the results.", "values": {"mean_charges_e": {"Ag": 1.25, "Ba": 1.77, "Cu": 1.42, "F": -0.74}, "charges_of_unlike_sites_e": {"F1": -0.76, "F2": -0.7, "F3": -0.77}, "mean_basin_volumes_Å3": {"Ag": 15.6, "Ba": 25.7, "Cu": 9.2, "F": 15.4}}, "structure": {"cell": {"a": 5.683, "b": 9.04, "c": 5.676, "beta": 92.82}, "sites": [["Ag", "2a", 0, 0, 0], ["Ba", "2b", 0, 0.3222, 0.5], ["Cu", "2a", 0, 0.6372, 0], ["F", "4c", 0.1692, 0.781, 0.1772], ["F", "4c", 0.1861, 0.4894, 0.1735], ["F", "4c", 0.2222, 0.0963, 0.2883]], "relaxed_in": "r²SCAN+U (U = 3 eV on Cu)", "starting_structure": "a calculated one from the Alexandria database"}, "ground_state": {"method": "r²SCAN+U", "program": "our DFT code", "energy_above_hull_meV_per_atom": 76, "magnetic_order": "ferromagnetic", "kind_of_order_is_decided_in_this_method": false}, "notes_on_the_results": {"notes": ["The remaining notes are on the crystal's structure and ground state.", "The crystal's relaxation moved far from the starting structure.", "The crystal's relaxation began in space group P312 with 9 atoms in the primitive cell, and didn't keep that symmetry.", "The magnetic order is undecided, since the lowest states are too close to rank with confidence.", "The gap depends on the order: in r²SCAN+U and on the same k-points, another state, with opposed spins and no net moment, has a gap that is 0.07 eV wider.", "The crystal has moments on Ag, which has no U, and in our tests on such compounds the gap in r²SCAN+U was typically a third of HSE06's."]}, "run_times": {"this_property": ["Our DFT code, r²SCAN+U single point with Bader charges (9 atoms, 256 k-points, spin-polarised): 32 s on 16 vCPUs (AMD EPYC)."]}}